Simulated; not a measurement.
{"property": "capture of carriers at a defect's level", "host": "SiGe, ordered as zinc blende (the real alloy is random)", "formula": "SiGe", "space_group": "F-43m", "defect": "Ga on a site of Si next to a vacancy of Si", "symbol": "Ga_Si–v_Si", "level": "(-2/-3)", "series": ["Capture at the levels of Ga_Si–v_Si in SiGe, ordered as zinc blende (the real alloy is random)", "Capture at the (-2/-3) level of Ga_Si in SiGe, ordered as zinc blende (the real alloy is random), alone and with a neighbouring defect", "Capture at the (-2/-3) level of v_Si in SiGe, ordered as zinc blende (the real alloy is random), alone and with a neighbouring defect"], "method": "Every value is calculated by DFT, and not measured, in our plane-wave PAW DFT code. Each is under its method's name: the screened hybrid HSE06; DD-r²SCAN, which is r²SCAN with a share of 1/ε∞ = 0.081 of unscreened exact exchange; the middle-range hybrid HISS; or plain r²SCAN, whose gap is too narrow. The cell has 216 sites, on r²SCAN's lattice, with a shifted 2×2×2 k-mesh and smooth cutoffs centred on 360 eV (HSE06 and HISS) and 390 eV (DD-r²SCAN and r²SCAN). The defect's runs and the band edges take large frozen cores for Ge. Each charge's start came from a search of many sites, shapes and spins in r²SCAN and HSE06, on an earlier build. HSE06 relaxed those starts. To find two states that a downhill path joins, one charge's structure is then given the other charge and relaxed. Each method relaxed both states at those spins, and followed each along the line through the minima, with closed shells kept unpolarised. Lower electronic states were searched for at both minima's structures, and not at the other points. The points take a looser SCF tolerance than the default, which moved a test's energy by under 0.2 meV. Where the carrier leaves its orbital on the defect, the difference of the two curves is extended as a straight line. Levels have Kumagai and Oba's correction (Phys. Rev. B 89, 195205), and count from that method's own band edges. Cross-sections follow Alkauskas, Yan and Van de Walle (Phys. Rev. B 90, 075202), on each method's anharmonic curves. All take HSE06's electron–phonon coupling with the bands within 26 meV of the edge, uncorrected for the cell's charge, and a point charge's Sommerfeld factor at HSE06's harmonic mean mass. That analysis is by our own code. There is no spin–orbit coupling, dispersion term, vibrational entropy or narrowing of the gap by vibrations.", "lab_check": {"result": "This kind missed most of the marks that were set before it was compared with measurements. Only its levels passed. The figures are HSE06's, mostly for Si, Ge and GaN, and no gate oxide or silicon nitride was checked.", "levels": "Passed in HSE06 and DD-r²SCAN, and missed in the other two. 55 of 57 were found, and missed by 0.13 eV on average (10% of the gap), and by up to 0.67. DD-r²SCAN's missed by 0.13, HISS's by 0.18 and r²SCAN's by 0.28. Differences within a host missed by 0.14 eV, which is 90% of their mean size, though those over 0.2 eV had the right sign in 93% of pairs. The only three in oxides (Ga₂O₃ and ZnO) were all about 0.4 eV too shallow (34 to 71% of their depth). HSE06's gaps of GaN and AlN are 8% too narrow, and the other hybrids' 5 to 16% too wide. Oxides' gaps may be further off.", "relaxation_energies": "Missed. 20 were too large by 0.17 eV on average (53% of the measured mean), as an offset and not a factor, and the other hybrids' were larger still. In GaN about 0.07 eV of that comes from how the measured ones are defined. Changes within a host were good to 28%, and those over 0.1 eV had the right sign in 96% of pairs. Ten phonon energies were 37% too low, largely as they leave out the ions beyond the cell.", "light": "Missed. All 16 energies were too low, by 0.45 eV on average (17%; DD-r²SCAN's missed by 12% and HISS's by 11%) and by up to 1.3 in ZnO, though changes over 0.2 eV within a host all had the right sign. Ten widths in GaN were within 11% on average, but their order was unreliable.", "cross_sections": "Missed badly. 30 of 44 got a value. The 16 that release under three times their relaxation energy were off by a median factor of 10, and by up to 10⁵. The other 14 were off by a median factor of about 6,000, and by up to 10¹⁰ or more, nearly all too low, as were all 7 at attractive centres.", "barriers": "Missed. The cross-sections' own had a value for only 11, which missed by 0.02 eV on average, or as much as their size. Of the 16 classical barriers on the curves, 8 were under 0.1 eV, and the rest were 0.12 to 2.3 eV. So a high barrier or a small cross-section here doesn't show that the real capture is slow."}, "known_error": "A random sample, of 69 levels of 25 defects, was repeated in HSE06 in a cell about twice as large, at one k-point. In gaps over 2 eV the levels moved by 0.3% of the gap on average, the relaxation energies by 1.5% of their mean and the barriers by 5% of theirs. In narrower gaps those were 1.3%, 7% and 27%, the last mostly in a few cases. Cross-sections typically moved under twofold, but at worst by over 10⁵ (in Ge). By the later, fuller set of those repeats, about one in nine distances between the minima, and one in seven Huang–Rhys factors, moved by 10% or more. Searching 26 crossings in all coordinates changed their barriers by about 20% of their mean, and lowered 5 by over 0.1 eV. In a small cell, VASP's HSE06 repeated 172 sums of the two relaxation energies to 0.3% of their mean in the wider gaps, and to 0.5% in the narrower. In one more it ended in another electronic state, and was 55% higher. A barrier that rests on an extended curve is rough. Searching 61 defects again, with three times the random moves, found a lower state at 7 of their 183 stable charges (4%).", "definitions": "Q is the mass-weighted distance along the straight line from the higher charge's minimum (x = 0) to the lower's (x = 1). A charge's relaxation energy is its energy at the other's structure above its own minimum. Its phonon energy is from the cell's curvature along Q about that minimum, and its Huang–Rhys factor counts the phonons in its relaxation. A barrier on the curves is the least classical energy at which the two states meet, with the carrier at its band's edge. Tunnelling or a crossing off the line can make a real activation energy far lower, and a repulsive centre's field adds to it. Marcus's is (released − λ)²/4λ, for the mean relaxation energy λ, where the two are within twofold. A capture is inverted if it releases more than the final charge's relaxation energy. Light's energies are vertical ones, between the level and that band's edge. They're given where they lie in the gap and both charges keep the carrier on the defect, and don't show that it glows. A width is at half height, for a Gaussian. It takes one vibration along the line for all those in the cell, and so is narrower than they would give wherever soft and stiff ones both take part. A cross-section is for direct capture by many phonons alone, into one final structure, and is the coefficient over √(3kT/m), with the density-of-states mass. It leaves out capture through excited or hydrogen-like states, other vibrations, Auger capture and light, so a real one can be far larger. The carrier is taken to be in its band, though many oxides trap holes by themselves. A host's atom between the sites, with an empty site beside it, has sometimes just swung aside by about 1 Å, with its bonds whole. A small v is a vacancy.", "notes_with_values_in_HSE06_unless_they_name_another_method": ["Some of these results are doubtful; see the notes after them."], "band_gap_eV": {"HSE06": 1.09, "DD-r²SCAN": 1.1, "HISS": 1.35, "r²SCAN": 0.77}, "level_above_valence_band_eV": {"HSE06": 1.02, "DD-r²SCAN": 1.04, "HISS": 1.27, "r²SCAN": 0.86}, "distance_between_the_minima_u½Å": {"HSE06": 2.42, "DD-r²SCAN": 2.35, "HISS": 2.38, "r²SCAN": 2.2}, "longest_move_of_an_atom_Å": {"HSE06": 0.13, "DD-r²SCAN": 0.12, "HISS": 0.13, "r²SCAN": 0.12}, "states": [{"charge": -2, "net_spin_μB": 1, "structure_in_HSE06": "One Ga lies 0.31 Å from a 4-fold site of Si, with 4 Ge at 2.44 to 2.58 Å. A 4-fold site of Si is empty, 3.62 Å from the Ga.", "relaxation_energy_eV": {"HSE06": 0.14, "DD-r²SCAN": 0.13, "HISS": 0.16, "r²SCAN": 0.1}, "phonon_energy_meV": {"HSE06": 14, "DD-r²SCAN": 14, "HISS": 15, "r²SCAN": 14}, "Huang_Rhys_factor": {"HSE06": 9.6, "DD-r²SCAN": 9.2, "HISS": 10.0, "r²SCAN": 7.5}}, {"charge": -3, "net_spin_μB": 0, "structure_in_HSE06": "One Ga lies 0.32 Å from a 4-fold site of Si, with 4 Ge at 2.44 to 2.59 Å. A 4-fold site of Si is empty, 3.60 Å from the Ga. Of the host's other atoms, these have drawn together: Ge–Ge from 3.92 to 2.84 Å.", "relaxation_energy_eV": {"HSE06": 0.14, "DD-r²SCAN": 0.14, "HISS": 0.16, "r²SCAN": 0.11}, "phonon_energy_meV": {"HSE06": 14, "DD-r²SCAN": 15, "HISS": 15, "r²SCAN": 14}, "Huang_Rhys_factor": {"HSE06": 9.8, "DD-r²SCAN": 9.4, "HISS": 10.0, "r²SCAN": 8.0}}], "electron_capture": {"reaction": "Ga_Si–v_Si(-2) + e⁻ → Ga_Si–v_Si(-3)", "centre": "repulsive", "energy_released_eV": {"HSE06": 0.07, "DD-r²SCAN": 0.06, "HISS": 0.08, "r²SCAN": -0.08}, "barrier_on_the_curves_eV": {"HSE06": 0.01, "DD-r²SCAN": 0.01, "HISS": 0.01, "r²SCAN": 0.08}, "Marcus's_barrier_eV": {"HSE06": 0.01, "DD-r²SCAN": 0.01, "HISS": 0.01, "r²SCAN": 0.09}, "absorbed_light_that_frees_the_carrier_eV": {"HSE06": 0.21, "DD-r²SCAN": 0.19, "HISS": 0.23}, "direct_multiphonon_cross_section_at_300_K_cm²": {"HSE06": 2e-18, "DD-r²SCAN": 1.6e-18, "HISS": 1.8e-18}, "its_range_among_the_hybrids_in_decades": 0.1, "in_HSE06": {"coupling_eV_per_u½Å": 0.0055, "coupling_taken_at": "Ga_Si–v_Si(-3)", "Sommerfeld_factor_at_300_K": 0.0029, "coefficient_at_300_K_cm³_per_s": 4.1e-11, "cross_section_cm²": {"150 K": 3.6e-19, "450 K": 4e-18}, "its_activation_energy_near_300_K_eV": 0.05}}, "hole_capture": {"reaction": "Ga_Si–v_Si(-3) + h⁺ → Ga_Si–v_Si(-2)", "centre": "attractive", "energy_released_eV": {"HSE06": 1.02, "DD-r²SCAN": 1.04, "HISS": 1.27, "r²SCAN": 0.86}, "barrier_rests_on_an_extended_curve_in": "HSE06, DD-r²SCAN and HISS", "barrier_on_the_curves_eV": {"HSE06": "1.6 to over 2.5, by where the extension begins", "DD-r²SCAN": "1.7 to over 2.5, by where the extension begins", "HISS": "over 2.5", "r²SCAN": "not found, as too few points count"}, "Marcus's_barrier_eV": {"HSE06": 1.41, "DD-r²SCAN": 1.53, "HISS": 1.99, "r²SCAN": 1.28}, "emitted_light_eV": {"HSE06": 0.89, "DD-r²SCAN": 0.91, "HISS": 1.12, "r²SCAN": 0.75}, "its_width_at_0_K_eV": {"HSE06": 0.1, "DD-r²SCAN": 0.1, "HISS": 0.11, "r²SCAN": 0.08}, "doubts_on_the_cross_section": "An attractive centre often captures much faster through its hydrogen-like states.", "direct_multiphonon_cross_section_at_300_K_cm²": {"HISS": "under 1e-24"}, "in_HSE06": {"coupling_eV_per_u½Å": 0.017, "coupling_taken_at": "Ga_Si–v_Si(-2)", "Sommerfeld_factor_at_300_K": 16.0}}, "agreement_between_methods": {"the_level_lies": {"in the gap's upper half": "HSE06, DD-r²SCAN and HISS", "outside the gap": "r²SCAN"}, "the_electron's_capture_is": {"not inverted": "HSE06, DD-r²SCAN, HISS and r²SCAN"}, "the_hole's_capture_is": {"inverted": "HSE06, DD-r²SCAN, HISS and r²SCAN"}, "range_of_λ_among_the_hybrids_as_percent_of_its_mean": 16}, "atoms_in_HSE06": {"orbital_that_takes_the_carrier": "By Löwdin's projections at x = 0.5 and one k-point, which can make like atoms differ, it has 23% on Ge4 (mostly p) and 22% on Ge3 (mostly p), and 15% on the half of the atoms that is furthest from the defect.", "bonds_and_near_distances_that_change_most_Å_from_-2_to_-3": ["Ge1–Ge4 3.493 → 3.355", "Ge4–Ge2 3.554 → 3.419", "Ge1–Ge3 3.488 → 3.355", "Ge1–Ge2 2.905 → 2.843", "Si1–Ge3 2.461 → 2.430", "Ge9–Si2 2.426 → 2.396", "Si1–Ge8 2.426 → 2.396", "Ge4–Si2 2.459 → 2.430", "Ge9–Si3 2.417 → 2.398"], "shortest_distances_between_a_vacancy's_neighbours_Å": ["Ge–Ge 2.91 → 2.84 (3.92 in the perfect crystal)", "Ge–Ge 3.38 → 3.39 (3.92 in the perfect crystal)", "Ge–Ge 3.49 → 3.35 (3.92 in the perfect crystal)", "Ge–Ge 3.49 → 3.36 (3.92 in the perfect crystal)", "Ge–Ge 3.55 → 3.42 (3.92 in the perfect crystal)", "Ge–Ge 3.55 → 3.42 (3.92 in the perfect crystal)"], "columns": "atom | place at x = 0, in Å from the defect's middle | move to x = 1, in Å | moments at x = 0 and 1, in μB", "nearest_atoms": ["Ga1 | 0.00 1.28 1.28 | 0.02 -0.01 -0.01 | 0.00 0.00", "Ge1 | -1.38 -0.27 -0.27 | 0.04 -0.02 -0.02 | 0.02 0.00", "Ge2 | -1.42 -2.32 -2.32 | 0.03 0.02 0.02 | 0.02 0.00", "Ge3 | 1.33 -0.08 -2.46 | -0.13 0.01 -0.01 | 0.20 0.00", "Ge4 | 1.33 -2.47 -0.07 | -0.13 -0.01 0.00 | 0.21 0.00", "Ge5 | 1.40 2.85 0.05 | 0.01 -0.01 -0.02 | 0.00 0.00", "Ge6 | 1.40 0.05 2.85 | 0.01 -0.02 -0.01 | 0.00 0.00", "Ge7 | -1.38 2.77 2.77 | 0.01 -0.01 -0.01 | 0.00 0.00", "Si1 | 0.05 1.40 -3.95 | 0.04 0.05 -0.05 | 0.06 0.00", "Si2 | 0.05 -3.96 1.41 | 0.04 -0.05 0.05 | 0.06 0.00", "Ge8 | 1.37 2.84 -5.40 | 0.00 0.04 -0.04 | 0.03 0.00", "Ge9 | 1.37 -5.40 2.84 | 0.00 -0.04 0.04 | 0.03 0.00", "Si3 | 0.01 -6.81 4.25 | 0.00 -0.02 0.02 | 0.02 0.00"]}, "curves_in_HSE06": {"columns": "x | Q in u½Å | the cell's energy in eV above its own minimum, of Ga_Si–v_Si(-2) | of Ga_Si–v_Si(-3). Brackets mark a point that the curve leaves out, as one charge's electrons are changing their state there or before it, and a dash one that wasn't obtained.", "points": ["-5.24 | -12.65 | 3.037 | –", "-3.18 | -7.67 | 1.187 | –", "-2.06 | -4.99 | 0.597 | (1.061)", "-1.01 | -2.43 | 0.142 | (0.543)", "0.00 | 0.00 | 0.000 | 0.142", "0.25 | 0.60 | 0.009 | 0.080", "0.50 | 1.21 | 0.035 | 0.036", "0.75 | 1.81 | 0.077 | 0.009", "1.00 | 2.42 | 0.135 | 0.000", "1.98 | 4.79 | (0.484) | 0.144", "3.00 | 7.25 | (0.980) | 0.606", "4.02 | 9.72 | – | 1.405", "5.09 | 12.30 | – | 2.602"]}, "host_crystal": {"primitive_cell_Å": ["2.7734 -2.7734 0.0000", "-2.7734 0.0000 -2.7734", "2.7734 2.7734 0.0000"], "supercell_matrix": [[3, 6, 3], [3, 0, 3], [3, 0, -3]], "nearest_image_Å": 16.6, "means_over_directions_in_HSE06": {"optical_permittivity": 12.37, "static_permittivity": 12.4}, "masses_of_one_band_and_valley_in_HSE06": {"electron": {"density_of_states": 0.33, "harmonic_mean": 0.26}, "hole": {"density_of_states": 0.46, "harmonic_mean": 0.16}}}, "notes_on_the_results": {"notes_with_values_in_HSE06_unless_they_name_another_method": ["The search for starts, in HSE06 or r²SCAN, met a state a little under its own lowest Ga_Si–v_Si(-2), at this charge or another, in which the host had rearranged further or another defect had formed. That state wasn't taken as a start.", "The search for starts, in HSE06 or r²SCAN, met a state a little under its own lowest Ga_Si–v_Si(-3), at this charge or another, in which the host had rearranged further or another defect had formed. That state wasn't taken as a start.", "In the search for starts this pair at -2 and -3 lay above its separated parts at every Fermi level, so there it isn't bound, and would last only while they can't move.", "In HSE06 and DD-r²SCAN the range of the hole's barrier includes an extension from a point at which two orbitals seem to mix, which tends to be too high.", "In r²SCAN the level lies outside the gap, so one of the two charges would give up its carrier to a band."]}, "run_times": ["HSE06 relaxation and search for lower electronic states in our DFT code, 3 runs (215 atoms): 39 to 52 s each on one H200.", "HSE06 in our DFT code: both charges' relaxations, the points of both curves, and the searches for lower electronic states (215 atoms): 321 s on one H200.", "HSE06 relaxation of the perfect supercell, and band edges in the primitive cell, in our DFT code (216 atoms): 20 s on one H200.", "HSE06 electron–phonon couplings with the band edges in our DFT code (215 atoms): 261 s on one H200.", "DD-r²SCAN in our DFT code: both charges' relaxations, the points of both curves, and the searches for lower electronic states (215 atoms): 558 s on one H200.", "DD-r²SCAN relaxation of the perfect supercell, and band edges in the primitive cell, in our DFT code (216 atoms): 28 s on one H200.", "HISS in our DFT code: both charges' relaxations, the points of both curves, and the searches for lower electronic states (215 atoms): 400 s on one H200.", "HISS relaxation of the perfect supercell, and band edges in the primitive cell, in our DFT code (216 atoms): 24 s on one H200.", "r²SCAN in our DFT code: both charges' relaxations, the points of both curves, and the searches for lower electronic states (215 atoms): 2,308 s on 32 vCPUs (AMD EPYC).", "r²SCAN relaxation of the perfect supercell, and band edges in the primitive cell, in our DFT code (216 atoms): 45 s on 32 vCPUs (AMD EPYC)."]}